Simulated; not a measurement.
{"formula": "Ba3B2S6", "space_group": "C2/c", "property": "refractive index and optical absorption", "method": {"name": "r²SCAN+rVV10 by independent particles, moved to HSE06's gap, without excitons, local fields, phonons or spin–orbit coupling", "program": "dft", "known_error": "In our tests on 54 crystals with direct gaps over 1.2 eV, it missed the refractive index measured below the gap by 3% on average, while Abbe numbers were about a quarter too high, and absorption near the edge was often only half the measured."}, "notes": ["Local fields, which are strong in a molecule or a molecular ion, would lower the index most along its bonds, and can halve the birefringence.", "The onsets share the error of HSE06's gap. In our tests on 150 semiconductors to which it gave 1 to 4 eV, HSE06 missed the measured gap by 0.3 eV on average, and was up to about 1 eV too narrow in ionic ones.", "The remaining notes are on the crystal's structure and ground state.", "The gap in r²SCAN+rVV10 is typically 20 to 30% too narrow, by our tests."], "values": {"refractive_index_at_long_wavelengths": 2.09, "electronic_permittivity": 4.37, "refractive_index_at_589_nm": 2.16, "refractive_index_at_589_nm_by_polarisation": {"at 40° from a": 2.05, "at 30° from c": 2.22, "along b": 2.22}, "birefringence_at_long_wavelengths": 0.146, "birefringence_at_589_nm": 0.171, "abbe_number": 20, "onset_of_direct_absorption_at_1_per_μm_eV": 3.8, "onset_above_band_gap_eV": 0.7, "onset_of_direct_absorption_at_10_per_μm_eV": 4.52, "direct_absorption_at_589_nm_per_μm": 0, "efficiency_of_an_ideal_solar_cell_0.5_μm_thick_by_direct_absorption_percent": 0.8}, "structure": {"cell": {"a": 10.738, "b": 6.823, "c": 16.043, "beta": 100.79}, "sites": [["Ba", "4e", 0, 0.0179, 0.25], ["Ba", "8f", 0.1631, 0.4867, 0.5872], ["B", "8f", 0.1382, 0.3989, 0.8652], ["S", "8f", 0.0774, 0.2087, 0.9286], ["S", "8f", 0.1117, 0.3451, 0.3909], ["S", "8f", 0.2192, 0.316, 0.7818]], "relaxed_in": "r²SCAN+rVV10", "starting_structure": "a guess, made by putting other elements into another crystal's structure, and relaxing or resizing it with learned potentials"}, "ground_state": {"method": "r²SCAN+rVV10", "program": "dft", "energy_above_hull_meV_per_atom": 11, "magnetic_order": "none"}, "notes_on_the_results": {"notes": ["Every transition is moved up by 0.67 eV, which makes the least direct gap 3.11 eV, as in HSE06. That is also its band gap, to within 0.02 eV.", "The transition across r²SCAN+rVV10's least direct gap, at Γ, is forbidden or nearly so: its Kane energy 2|p|²/m is under 0.01 eV. The first transition at that point whose mean Kane energy is 1 eV or more lies 1.83 eV higher.", "Direct absorption that is under 1 per μm, but can still matter in a thick piece, begins at the least direct gap of 3.11 eV.", "Some polarisation reaches 1 per μm at 3.65 eV, and at 4.00 eV all of them do, a spread of 0.36 eV. The first polarisation lies along b and the last at 44° from a, 90° apart.", "Up to 10 eV, the mean ε₂, smoothed, has peaks of 4.6 at 5.1 eV, 7.1 at 7.2 eV and 5.6 at 9.3 eV.", "Sunlight (AM1.5G) offers 1.4 mA/cm² above the band gap of 3.10 eV, of which a film 500 nm thick on a mirror, with no reflection at its front, absorbs 0.3. With only the radiative loss of a perfect absorber with that gap, a film's efficiency would be 0.8%."]}, "run_times": {"this_property": ["HSE06 single point with band energies (22 atoms, 30 k-points, bands at 5 k-points): 25 s on 32 vCPUs (AMD EPYC).", "r²SCAN+rVV10 single point with independent-particle optics, 2 runs (22 atoms, 32 k-points): 23 s (1 k-point for the optics, 69 empty bands) and 4.1 min (134 empty bands) on 16 vCPUs (AMD EPYC).", "Together these used 85 vCPU-minutes."]}}